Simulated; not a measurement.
{"series": "the reactions of one O vacancy (at O211, a vacancy of O) in a stack of monoclinic HfO₂(001) on amorphous SiO₂, by the reagent", "what_changes": "the reagent", "about": "These values are gathered from the members' own records, and the series may have further members that aren't given here. A pair of members is compared in the methods that have both. The methods disagree on it if two put it in opposite orders, each by more than any stated margin, and it's otherwise too close to tell if one is within that margin. Signs are counted likewise. A percentage is null where the mean size is within the margin. Agreement between methods doesn't show that they're right.", "quantities": [{"quantity": "the reaction energy, in eV", "methods_and_checks": ["Plane-wave PAW DFT, with waves that fade out about a cutoff of 510 eV and end at 561, the one k-point (¼, ¼, ¼) and 0.01 eV of Gaussian smearing. A learned potential proposed each route, and r²SCAN and HSE06 each relaxed its ends and its elastic band, unless a member's note says otherwise. The other hybrids are single points on HSE06's path, and the other functionals on r²SCAN's. Each member has its own lowest route, so the partner atoms can differ, as well as what the series changes. A route has a start and an end. Each is this route's own local minimum, with the reactants or the products side by side, and their lowest form can lie well under it. A site alone was relaxed once from the clean stack's structure, with no search for lower forms. Against 10 measured activation energies of H₂'s reaction with dangling bonds and of the H's loss, with zero-point terms, HSE06 was 0.35 eV off on average (16% of their size). That missed our marks, but beat predicting no change between like cases. The others' mean misses were: HISS 0.36 eV (17%), r²SCAN 0.39 eV (18%). At the Si and Ge of a channel, its barriers counted from H₂ in the gas were on average 0.33 eV too low (21%), and its energies to free an H atom 0.48 eV too high (18%). Some of the measured barriers count from H₂ dissolved in the oxide, which could move that first error by 0.1 eV (6%) either way. Those are all in Si, SiGe, SiC or SiO₂, and no other material's, passivant's or step's energy was checked."], "members": [{"member": "H₂", "note": "The step is Si–Si + H₂ → Si–H + H–Si. In r²SCAN the program warned that an end may lie above its minimum, which would make the barrier from it too low. In r²SCAN an atom over 5 Å away moves by over 0.4 Å between the ends, so the energies may include a change in the stack itself. In r²SCAN the path dips at least 0.16 eV under its end on that side of the top, so the barrier from that dip is higher. The hybrids' values are single points on r²SCAN's path.", "HSE06": -0.53, "HISS": -0.66, "r²SCAN": -0.58, "r²SCAN+rVV10": -0.58, "RPBE": -0.3}, {"member": "H₂O", "note": "The step is Si–Si + H₂O → Si–OH + H–Si. In HSE06 and r²SCAN the program warned that an end may lie above its minimum, which would make the barrier from it too low. In r²SCAN an atom over 5 Å away moves by over 0.4 Å between the ends, so the energies may include a change in the stack itself.", "HSE06": -0.95, "HISS": -1.11, "r²SCAN": -1.09, "r²SCAN+rVV10": -1.07, "RPBE": -0.78}], "agreement": {"margin": 0.05, "all methods": {"on_each_member's_sign": {"agree": 2, "disagree": 0}, "on_each_pair's_order": {"agree": 1, "disagree": 0}}, "HISS against HSE06": {"on_each_member's_sign": {"agree": 2, "disagree": 0}, "on_each_pair's_order": {"agree": 1, "disagree": 0}, "mean_difference": -0.145, "mean_absolute_difference_as_percent_of_the_mean_size": 19.6, "mean_absolute_difference_in_changes_between_members_as_percent_of_their_mean_size": 7.1}, "r²SCAN against HSE06": {"on_each_member's_sign": {"agree": 2, "disagree": 0}, "on_each_pair's_order": {"agree": 1, "disagree": 0}, "mean_difference": -0.095, "mean_absolute_difference_as_percent_of_the_mean_size": 12.8, "mean_absolute_difference_in_changes_between_members_as_percent_of_their_mean_size": 21.4}, "r²SCAN+rVV10 against HSE06": {"on_each_member's_sign": {"agree": 2, "disagree": 0}, "on_each_pair's_order": {"agree": 1, "disagree": 0}, "mean_difference": -0.085, "mean_absolute_difference_as_percent_of_the_mean_size": 11.5, "mean_absolute_difference_in_changes_between_members_as_percent_of_their_mean_size": 16.7}, "RPBE against HSE06": {"on_each_member's_sign": {"agree": 2, "disagree": 0}, "on_each_pair's_order": {"agree": 1, "disagree": 0}, "mean_difference": 0.2, "mean_absolute_difference_as_percent_of_the_mean_size": 27.0, "mean_absolute_difference_in_changes_between_members_as_percent_of_their_mean_size": 14.3}}}]}